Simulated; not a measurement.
{"formula": "Sc6RuRh5", "space_group": "Cmmm", "property": "plasma frequency and Fermi velocity", "method": {"name": "r²SCAN", "program": "The DFT code and BoltzTraP2 26.3.1", "known_error": "In our tests on 28 metals, its plasma frequencies missed the measured ones by 13% in the median and were mostly too high, most of all in the magnets Fe and FeSn, at 1.7 and 2.6 times the measured."}, "notes": ["BoltzTraP2 interpolated the bands from 478 irreducible k-points. The sums over the Fermi surface are at 300 K, without spin–orbit coupling. The plasma frequency is Drude's, unscreened. All electrons are taken to have one mean free path λ, which isn't calculated. Correlations that make electrons heavier are left out."], "values": {"plasma_frequency_eV": 4.28, "rms_fermi_velocity_1e5_m_per_s": 7.14, "resistivity_times_mean_free_path_1e-16_ohm_m2": 20.6, "lowest_plasma_frequency_eV": 4.19, "highest_plasma_frequency_eV": 4.43, "resistivity_times_mean_free_path_along_best_axis_1e-16_ohm_m2": 18.7, "resistivity_times_mean_free_path_along_worst_axis_1e-16_ohm_m2": 21.8}, "structure": {"cell": {"a": 4.531, "b": 13.587, "c": 6.419}, "sites": [["Sc", "4k", 0, 0, 0.2474], ["Sc", "8n", 0, 0.3346, 0.2485], ["Ru", "2b", 0.5, 0, 0], ["Rh", "2c", 0.5, 0, 0.5], ["Rh", "4i", 0, 0.1672, 0], ["Rh", "4j", 0, 0.1672, 0.5]], "relaxed_in": "r²SCAN", "starting_structure": "a calculated one from the Alexandria database"}, "ground_state": {"method": "r²SCAN", "program": "dft", "energy_above_hull_meV_per_atom": 0, "magnetic_order": "none"}, "notes_on_the_results": {"notes": ["The plasma frequency is 4.43 eV along c, 4.21 along a and 4.19 along b, with a root mean square of 4.28. On their own k-mesh, these sums have 0.23 states per eV and atom at the Fermi level.", "The resistivity times λ is 18.7 × 10⁻¹⁶ Ω m² along c, 21.6 along a and 21.8 along b, with a harmonic mean of 20.6."]}, "run_times": {"this_property": ["r²SCAN single point with band energies, 5 runs (12 atoms, 216 k-points): from 10 s (bands at 80 k-points) to 22 s (bands at 478 k-points) on 16 vCPUs (AMD EPYC), summing to 89 s.", "BoltzTraP2, band interpolation and Boltzmann transport, 3 runs (12 atoms, 6 bands): from 9 s (80 irreducible k-points) to 11 s (192 irreducible k-points) on 4 vCPUs (AMD EPYC), summing to 29 s.", "Together these used 26 vCPU-minutes."]}}